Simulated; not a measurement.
{"property": "XPS core-level shifts at a defect", "host": "silicon", "formula": "Si", "space_group": "Fd-3m", "defect": "an interstitial Li next to an interstitial O", "symbol": "Li_i–O_i(+1)", "charge": 1, "series": ["Core-level shifts of O in silicon", "Core-level shifts of Li in silicon", "Core-level shifts of the host's atoms around an interstitial guest next to an interstitial O in silicon"], "method": "Every value is calculated by DFT, and not measured, in the plane-wave PAW program VASP 6.6.1. The cell has 216 sites, on a lattice from r²SCAN in our DFT code, with one mean-value k-point, a cutoff of 410 eV and the PAW files Li_GW, O and Si_GW. The start is the lowest state of this charge in an earlier search of many sites, shapes and spins, in r²SCAN and HSE06. Its relaxation is in the meta-GGA r²SCAN, as a closed shell. That state's bonds, charges and core levels are used to choose at most three atoms, within 5.5 Å of the defect. On that structure, r²SCAN, the screened hybrid HSE06 and the GGA PBEsol give each one's binding energy as the difference of two total energies (ΔSCF), without and with a whole core hole. Its electron leaves the cell, the valence electrons relax, and the atoms and the other core electrons are held. The hole has no spin, and there is no spin–orbit coupling. Such an energy holds a constant of the PAW file, so only its shift is given, from a reference in the same supercell. Our own code aligns each cell with the perfect one by its far atoms' core levels, and takes out the potential of a charged defect's images, as Kumagai and Oba's point charges (Phys. Rev. B 89, 195205) in the crystal's calculated static permittivity. The warm-ups start from neutral atoms' density, which in a charged cell draws a harmless warning from VASP's mixer (BRMIX).", "definitions": "A positive shift is to a higher binding energy. It's that between two peaks of one sample, with one Fermi level, in the limit of few defects. A defect that moves the Fermi level also moves all the peaks together, which isn't counted. A charged defect's own potential is counted, with no screening by free carriers or by a nearby defect of the other sign. The initial-state part is from the Kohn–Sham core level in the ground state, and the screening part is the rest, which is negative where the electrons screen the hole better than at the reference. The final state is the one that an SCF with a closed shell reached, and there are no satellites, widths or intensities. Few atoms lie beside a dilute defect, so a shift doesn't show that its peak could be seen. A small v is a vacancy.", "lab_check": "This method missed its lab check, whose mark was a mean miss of 25%. On 36 shifts of a host's atom with one or two known bonds changed, r²SCAN's mean miss was 0.63 eV, or 56% of the measured shifts' mean size (59% in HSE06 and 52% in PBEsol). Of the 34 that were measured at 0.3 eV or more, it gave 33 the right sign and 1 almost no shift, but it gave the smaller shift of Si–H in silicon the wrong sign. All are lines of O, C, Si, Ge or As, so no metal's line was checked, and none was measured at a lone defect in a bulk crystal. They are of the same bond at a surface, at an interface or in a film, where its strain, screening and charge differ. Our shift was too large in 13 of the 14 where our defect was charged (mostly O–H), and too small in 15 of the 22 where it was neutral. On 6 shifts between two forms of a guest, mostly in heavily doped or implanted samples, r²SCAN's mean miss was 2.55 eV (89%), with every sign right. Most of that miss is from two shifts in SiO₂ between forms of opposite charge, which it made about 2.5 times too large.", "known_error": "In our tests in r²SCAN, a cell about twice as large moved 35 shifts at 16 charged defects by a mean 0.02 eV (1.5% of their mean size) and at most 0.08, and 12 shifts at 6 neutral ones by a mean 0.04 eV (6%) and at most 0.15, at a deep defect in silicon. A cutoff of 600 eV with harder PAW files for the light elements moved 20 shifts by a mean 0.01 eV (0.7%). Like atoms' core levels in the perfect cells differ by up to 0.04 eV, and mostly by under 0.01, so a shift of under 0.1 eV means little. Searching 61 defects again, with three times the random moves, found a lower state at 7 of their 183 stable charges (4%).", "notes": ["With one k-point, atoms that should be alike beside a deep defect in silicon can differ in their places and shifts, and the most shifted of them is the one given. ", "In our tests on a few gas molecules, the frozen core of this PAW file for Si made Si 2p shifts about 10% larger than all-electron ΔSCF's in PySCF with bonds to F or Cl, and about 20% with bonds to O."], "lines": [{"line": "O 1s", "atom": "O1", "which": "the defect's own O", "neighbours_in_r²SCAN": "2 Si at 1.65 Å and 1 Li at 1.87 Å", "against": "the line of O_i(0) in the same crystal", "shift_eV": {"r²SCAN": 0.83, "HSE06": 0.86, "PBEsol": 0.79}, "agreement_between_methods": "The three methods agree on the sign. They span 0.07 eV, or 8% of their mean size.", "parts_in_r²SCAN_eV": {"initial_state": 0.84, "screening": -0.01}, "alignment_and_images_included_in_r²SCAN_eV": 0.22, "reference_sites_in_r²SCAN": [{"neighbours": "2 Si at 1.61 Å"}]}, {"line": "Li 1s", "atom": "Li2", "which": "the defect's own Li", "neighbours_in_r²SCAN": "1 O at 1.87 Å and 7 Si at 2.49 to 2.84 Å", "against": "the line of Li_i(+1) in the same crystal", "shift_eV": {"r²SCAN": 0.05, "HSE06": 0.04, "PBEsol": 0.05}, "agreement_between_methods": "The three methods agree that it's within 0.1 eV of zero. They span 0.01 eV.", "parts_in_r²SCAN_eV": {"initial_state": -0.24, "screening": 0.29}, "alignment_and_images_included_in_r²SCAN_eV": 0.02, "reference_sites_in_r²SCAN": [{"neighbours": "10 Si at 2.44 to 2.75 Å"}]}, {"line": "Si 2p", "atom": "Si4", "which": "the Si whose bonds the defect changes most, or one of several such, which is on or near a site of its own, 1.7 Å from the nearest part of the defect", "neighbours_in_r²SCAN": "1 O at 1.65 Å, 3 Si at 2.32 to 2.36 Å and 1 Li at 2.55 Å", "against": "the line of Si in the perfect crystal", "shift_eV": {"r²SCAN": 1.12, "HSE06": 1.11, "PBEsol": 1.0}, "agreement_between_methods": "The three methods agree on the sign. They span 0.12 eV, or 11% of their mean size.", "parts_in_r²SCAN_eV": {"initial_state": 0.85, "screening": 0.27}, "alignment_and_images_included_in_r²SCAN_eV": 0.24, "reference_sites_in_r²SCAN": [{"neighbours": "4 Si at 2.36 Å"}]}], "structure_in_r²SCAN": {"shape": "One O lies between the sites, with 2 Si at 1.65 Å and 1 Li at 1.87 Å. One Li lies between the sites, with 1 O at 1.87 Å and 10 Si at 2.49 to 2.88 Å. Those two atoms are 1.87 Å apart. Of the host's other atoms, these have drawn apart: Si–Si from 2.36 to 3.25 Å.", "largest_force_eV_per_Å": 0.01, "triplet_above_the_closed_shell_at_this_structure_and_k_point_eV": 1.08, "nearest_and_most_shifted_atoms": {"columns": "atom, x, y and z (Å from the defect's middle), and initial-state shift (eV; Li 1s, O 1s and Si 2p) from its own site in the perfect crystal, or for one of the defect's own atoms from its reference", "rows": ["O1 -0.298 -0.835 0.295 +0.84", "Li2 0.298 0.835 -0.295 -0.24", "Si3 0.538 -1.986 -0.536 +0.77", "Si4 -1.361 -0.159 1.364 +0.85", "Si5 1.658 2.365 1.124 +0.55", "Si6 -1.121 2.365 -1.655 +0.55", "Si7 1.813 -0.467 -1.810 +0.30", "Si8 3.023 0.949 -0.289 +0.50", "Si9 0.292 0.950 -3.020 +0.50", "Si10 0.277 3.713 -0.274 +0.43", "Si11 0.232 1.086 2.575 +0.25", "Si12 -2.573 1.086 -0.229 +0.24", "Si13 -1.057 -3.197 -1.724 +0.11", "Si14 1.726 -3.196 1.060 +0.12", "Si15 -2.537 -1.769 2.540 +0.17", "Si16 -3.797 -0.381 -1.621 +0.31", "Si17 3.030 3.719 2.467 +0.36"]}, "references": {"Li_i(+1)": "One Li lies between the sites, with 10 Si at 2.44 to 2.75 Å.", "O_i(0)": "One O lies between the sites, with 2 Si at 1.61 Å. Of the host's other atoms, these have drawn apart: Si–Si from 2.36 to 3.21 Å."}, "primitive_cell_Å": ["0.0000 2.7221 -2.7221", "-2.7221 -2.7221 0.0000", "0.0000 2.7221 2.7221"], "supercell_matrix": [[-3, -6, -3], [-3, 0, 3], [-3, 0, -3]], "nearest_image_Å": 16.3}, "run_times": ["r²SCAN relaxation in VASP, with core levels and a triplet's single point, 2 runs (217 to 218 atoms): 1,013 to 1,325 s each on 16 vCPUs (AMD EPYC, Intel Xeon).", "r²SCAN relaxation of the perfect cell in VASP, with core levels and Bader charges (216 atoms): 645 s on 16 vCPUs (AMD EPYC).", "r²SCAN relaxation in VASP, with core levels, a triplet's single point and Bader charges (217 atoms): 2,161 s on 16 vCPUs (AMD EPYC).", "r²SCAN single point in VASP, and its Bader charges in critic2 (216 atoms): 600 s on 16 vCPUs (AMD EPYC).", "r²SCAN single points without a core hole and with each, in VASP, from a semilocal warm-up, 4 runs (216 to 218 atoms): 736 to 2,052 s each on 16 vCPUs (AMD EPYC).", "HSE06 single point without a core hole, in VASP, from a semilocal warm-up, 4 runs (216 to 218 atoms): 1,259 to 2,821 s each on 16 vCPUs (AMD EPYC).", "HSE06 single point with a core hole, in VASP, from a semilocal warm-up, 6 runs (216 to 218 atoms): 1,311 to 3,228 s each on 16 vCPUs (AMD EPYC).", "PBEsol single points without a core hole and with each, in VASP, from a semilocal warm-up, 4 runs (216 to 218 atoms): 298 to 928 s each on 16 vCPUs (AMD EPYC).", "PBEsol single point without a core hole, in VASP, from a semilocal warm-up (216 atoms): 205 s on 16 vCPUs (AMD EPYC)."]}